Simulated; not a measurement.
{"formula": "Na4Ga3Ge3O12(BH4)", "space_group": "P-43n", "property": "lattice thermal conductivity", "of": {"temperature_K": 300}, "method": {"name": "the phonons' Boltzmann equation with three-phonon, four-phonon and isotope scattering, and wave-like tunnelling between branches, on forces from r²SCAN", "program": "The DFT code, and phono3py 4.13, with our own scripts for the force constants, the four-phonon rates and the isotopes' scattering", "known_error": "In our test of r²SCAN near 300 K on 7 crystals with such strongly damped phonons, it was typically a factor of 1.4 from the measured value, and mostly too low. None of those was a metal or a magnet, or held hydrogen. Our first tests had four-phonon rates from the quartic constants alone. With this record's method, on r²SCAN's or r²SCAN+rVV10's forces from the DFT code, 68 crystals' conductivities near 300 K lay a median of 12% above their measured values, and missed them by a factor of 1.3 on average. Most of those have no molecular ion."}, "notes": ["The crystal is taken as perfectly ordered, and any mixing of its elements on one kind of site, as in a solid solution, would usually lower the conductivity, and greatly if their masses differ widely.", "The conductivity is a mean over directions, for the perfect lattice as it is at 0 K, whether or not that survives to this temperature.", "The force constants were fitted to the forces in 26 randomly displaced supercells, with Born charges found by perturbation theory with r²SCAN.", "The strongest bonds set the cubic forces' share, which says little of a loosely held atom.", "The carriers' medians are weighted by the heat that each mode carries, and that of the free path needn't be the product of the other two. These medians follow whichever modes still carry the heat, so more scattering can raise them.", "Branches are counted from the lowest at each wavevector.", "The phonons' mesh has 125 wavevectors, and a listed mode's share of the heat is that of all its equivalent wavevectors together. The modes nearest Γ also stand for the longer waves that the mesh misses, so their shares, and those of the lowest frequencies, depend on the mesh.", "Tunnelling between branches is in the conductivity, and is left out of the shares of the heat and of the medians.", "Hydrogen's zero-point motion is large, and its effect on the force constants is left out. In our test, r²SCAN gave LiH 1.5 times its measured conductivity, and NaH 3 times a pressed pellet's.", "Wavevectors q are in the reciprocal axes of the conventional cell.", "The remaining notes are on the crystal's structure and ground state.", "The gap in r²SCAN is typically 20 to 30% too narrow, by our tests."], "caution": "Some of these results are doubtful; see the notes after them.", "values": {"conductivity_W_per_m_K": 3.9, "isotopically_pure_conductivity_W_per_m_K": 3.9, "conductivity_in_100_nm_grains_W_per_m_K": 2.4, "frequency_below_which_heat_is_carried_in_100_nm_grains_cm-1": {"50%": 48, "90%": 136}, "percent_of_heat_by_the_lowest_three_branches_in_100_nm_grains": 65, "lattice_thermal_diffusivity_mm2_per_s": 1.9, "isochoric_heat_capacity_MJ_per_m3_K": 2.04, "heat_carriers": {"median_free_path_nm": null, "median_speed_km_per_s": 2.4, "median_lifetime_ps": null, "percent_of_heat_capacity_that_carries_half_the_heat": null}, "frequency_below_which_heat_is_carried_cm-1": {"50%": 37, "90%": 100}, "percent_of_heat_by_frequency_cm-1": {"0 to 40": 51, "40 to 60": 27, "60 to 80": 10, "80 to 100": 2, "100 to 120": 2, "120 to 140": 3, "140 to 160": 1, "over 160": 4}, "percent_of_heat_by_branch": {"1": 32, "2": 31, "3": 15, "4": 5, "5": 2, "6": 1, "7 to 162": 13}, "modes_that_carry_the_most_heat": [{"branch": 2, "at": "q = (1/5, 0, 0)", "equivalent_wavevectors": 6, "frequency_cm-1": 20, "speed_km_per_s": 2.8, "lifetime_ps": null, "percent_of_heat": null}, {"branch": 1, "at": "q = (1/5, 0, 0)", "equivalent_wavevectors": 6, "frequency_cm-1": 20, "speed_km_per_s": 2.8, "lifetime_ps": null, "percent_of_heat": null}, {"branch": 2, "at": "q = (1/5, 1/5, 0)", "equivalent_wavevectors": 12, "frequency_cm-1": 30, "speed_km_per_s": 2.7, "lifetime_ps": null, "percent_of_heat": null}, {"branch": 1, "at": "q = (1/5, 1/5, 0)", "equivalent_wavevectors": 12, "frequency_cm-1": 22, "speed_km_per_s": 2.1, "lifetime_ps": null, "percent_of_heat": null}, {"branch": 1, "at": "q = (2/5, 1/5, 0)", "equivalent_wavevectors": 24, "frequency_cm-1": 38, "speed_km_per_s": 2.5, "lifetime_ps": null, "percent_of_heat": null}, {"branch": 3, "at": "q = (1/5, 1/5, 0)", "equivalent_wavevectors": 12, "frequency_cm-1": 51, "speed_km_per_s": 4.5, "lifetime_ps": null, "percent_of_heat": null}, {"branch": 2, "at": "q = (2/5, 1/5, 1/5)", "equivalent_wavevectors": 24, "frequency_cm-1": 45, "speed_km_per_s": 2.4, "lifetime_ps": null, "percent_of_heat": null}, {"branch": 3, "at": "q = (1/5, 0, 0)", "equivalent_wavevectors": 6, "frequency_cm-1": 35, "speed_km_per_s": 4.5, "lifetime_ps": null, "percent_of_heat": null}], "heat_capacity_weighted_anharmonic_linewidth_percent_of_frequency": 4.5, "that_linewidth_without_four_phonon_scattering_percent": 1.7, "cubic_forces_at_classical_thermal_displacements_percent_of_harmonic": 17, "four_phonon_percent_of_heat_carrying_phonons_scattering": 9, "tunnelling_percent_of_conductivity": 13}, "structure": {"cell": {"a": 9.098}, "sites": [["Na", "8e", 0.1676, 0.1676, 0.1676], ["Ga", "6c", 0.25, 0.5, 0], ["Ge", "6d", 0.25, 0, 0.5], ["H", "8e", 0.4224, 0.4224, 0.4224], ["B", "2a", 0, 0, 0], ["O", "24i", 0.0836, 0.362, 0.6452]], "relaxed_in": "r²SCAN", "starting_structure": "a calculated one from the Materials Project"}, "ground_state": {"method": "r²SCAN", "program": "dft", "energy_above_hull_meV_per_atom": 78, "magnetic_order": "none"}, "notes_on_the_results": {"notes": ["The isotopes' scattering is by Tamura's formula, with each atom's density of modes from our own sum over 6,172 wavevectors, in place of phono3py's widths.", "The four-phonon rates are our own sum of the golden rule. Beside the quartic constants, their amplitude has the cubic ones in second order, which cancel much of the quartic term where stiff bonds swing. Here four-phonon scattering still gives much of the mean linewidth. Small errors in the fitted constants can spoil that cancellation, so the linewidth may be too high, and the conductivity too low.", "Resonances, which the three-phonon rates already count, are subtracted from the four-phonon ones, and a rate that then falls below zero is set to zero.", "The conductivity may not be converged, since the mesh of phonons has only 125 wavevectors.", "In a piezoelectric crystal single modes' lifetimes are sensitive to the dynamical quadrupoles, which are left out. So the listed modes have no lifetimes or shares of the heat, and only the speed is given for the carriers.", "The conductivity would be 9% higher without four-phonon scattering, and unchanged in the relaxation-time approximation.", "Our own correction for the longest sound waves, which phono3py's mesh samples poorly, gives 17% of the conductivity.", "The grains' walls are taken to scatter every phonon. The conductivity in grains includes 0.50 W/(m K) of tunnelling, which was calculated again with the walls' scattering added to the modes' widths.", "Tunnelling isn't calculated again for the mean values without four-phonon scattering and with one isotope of each element, but is held at 0.50 W/(m K).", "By the fitted force constants, the lowest optical mode at Γ is 78 cm⁻¹, with 33% of its kinetic energy on O, 28% on Ga, 20% on Ge and 19% on Na; and the lowest mode of the waves that double the cell, at M, is 46 cm⁻¹, with 32% of its kinetic energy on Ga, 31% on Ge, 25% on O and 13% on Na. A mode can be low because its atoms are heavy, so these shares needn't show which atom is held most loosely.", "At 300 K its phonons are strongly damped. Heat then also shifts their frequencies, which is left out, and can change the value by a third or more.", "A separate calculation of its harmonic spectrum, by frozen waves, found no imaginary mode at its own wavevectors."]}, "run_times": {"this_property": ["Drawing of randomly displaced supercells: 4 s on 4 vCPUs (AMD EPYC).", "r²SCAN single point, 30 runs: from 11 s (162 atoms, 2 k-points) to 89 s (270 atoms, 4 k-points) on 16 vCPUs (AMD EPYC), summing to 15 min.", "r²SCAN DFPT permittivity and Born charges with their ground state (54 atoms, 3×3×3 k-mesh, further k-points of its own for the field's response): 35 s on 16 vCPUs (AMD EPYC).", "phono3py and our own script, phonon Boltzmann transport with three-phonon scattering and randomly sampled four-phonon processes, after a fit of force constants to given forces (54 atoms, 125 three-phonon q-points): 21 min on 16 vCPUs (AMD EPYC).", "Together these used 9.7 vCPU-hours."]}}